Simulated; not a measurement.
{"formula": "Ti8Sn2Bi", "space_group": "C2/m", "property": "magnetic ground state among collinear orders", "method": {"name": "r²SCAN", "program": "dft", "known_error": "On metals with no moment on V to Ni or in an f shell in our tests, it told rightly whether a magnet has a net moment or is an antiferromagnet in 4 of 7, gave moments to 7 of 18 that have no magnetic order, and made weak magnets' moments several times too large. Its competing phases and elements may have used any of our builds. Put on one zero, their energies agreed within 0.13 meV per atom in nine of ten, but about one magnetic run in fifty ended in another state."}, "notes": ["The moments are spins alone, and a site's is that within a sphere whose radius is about 0.4 of its atom's shortest bond.", "A label such as Ti1 counts that element's sites, in the structure's order.", "The values with spin–orbit coupling rest on a further run, with no atom moved and the spins started along c. All the others leave it out.", "r²SCAN can give a metal moments that are too large, or that the real one lacks, and can choose the wrong order."], "caution": "Some of these results are doubtful; see the notes after them.", "structure": {"cell": {"a": 14.122, "b": 4.642, "c": 7.171, "beta": 119.08}, "sites": [["Ti", "4i", 0.0896, 0, 0.4527], ["Ti", "4i", 0.1823, 0, 0.8984], ["Ti", "4i", 0.3506, 0, 0.8033], ["Ti", "4i", 0.4691, 0, 0.2652], ["Sn", "4i", 0.294, 0, 0.3541], ["Bi", "2a", 0, 0, 0]], "relaxed_in": "r²SCAN", "starting_structure": "a calculated one from the Alexandria database"}, "values": {"magnetic_order": "antiferromagnetic", "kind_of_order_is_decided_in_this_method": true, "net_moment_μB_per_formula_unit": 0.0, "site_moments_μB": {"Ti1": [0.88, -0.88], "Ti2": [0.83, -0.83], "Ti3": [1.03, -1.03], "Ti4": [0.81, -0.81], "Sn": [0.03, -0.03]}, "with_spin_orbit": {"sizes_of_spin_moments_μB": {"Ti": {"from": 0.81, "to": 1.03}}}, "without_it_on_the_same_k_points": {"sizes_of_spin_moments_μB": {"Ti": {"from": 0.8, "to": 1.03}}}, "list_of_orders": [{"order": "the ground state's order (spins opposed in all of the Ti2–Ti3 pairs at 2.77 Å, none of the Ti3–Ti4 pairs at 2.90 Å, none of the Ti2–Ti2 pairs at 2.91 Å and all of the Ti1–Ti1 pairs at 2.92 Å)", "energy_meV_per_magnetic_atom": -38}, {"order": "spins opposed in half of the Ti2–Ti3 pairs at 2.77 Å, none of the Ti3–Ti4 pairs at 2.90 Å, none of the Ti2–Ti2 pairs at 2.91 Å and all of the Ti1–Ti1 pairs at 2.92 Å (0.3 to 0.9 μB on Ti)", "energy_meV_per_magnetic_atom": -5.0}, {"order": "spins opposed in all of the Ti1–Ti1 pairs at 2.92 Å (0.9 μB on only half of the Ti)", "energy_meV_per_magnetic_atom": -1.2}, {"order": "parallel spins (0.3 to 0.9 μB on Ti)", "energy_meV_per_magnetic_atom": 0}]}, "ground_state": {"method": "r²SCAN", "program": "dft", "energy_above_hull_meV_per_atom": 64}, "notes_on_the_results": {"notes": ["By their coarse meshes of k-points, the list's energies can be several meV off.", "Spins are opposed in all of the Ti2–Ti3 pairs at 2.77 Å and in none of the Ti1–Ti2 pairs at 2.80 Å.", "This is the lowest state found from 39 collinear starts. The list's distances and energies, per Ti, are from rougher runs with fewer k-points, on one structure close to the final one. With the two compared states relaxed and with the full k-points, this state lies 30 meV per Ti below parallel spins. The list leaves out further states, from +7.0 up."]}}